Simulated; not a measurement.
{"material": "amorphous C₆₅B₂₈H₇ at 1.862 g/cm³", "nominal_atomic_percent": {"B": 28.0, "C": 65.0, "H": 7.0}, "how_its_cells_were_made": "Learned potentials (NEPs) cooled 6 melts of about 105 atoms (starting temperature 3800 to 4000 K) at 8.3 to 140 K/ps, at the stated density. Of several coolings of each, the amorphous one of lowest energy was annealed by the learned potential PET-MAD. The amorphous ones were 4 from NEP89. VASP, in r²SCAN+rVV10 without spin, then relaxed each glass's atoms at 0 K. Springs hindered gas molecules from forming while it was hot. The density is an input. So fast a quench leaves far more dangling bonds than a real film has, and the composition may really crystallise or unmix.", "cell": "Number 3 of 4. One cell's values scatter about the glass's.", "atoms_in_the_cell": {"B": 30, "C": 70, "H": 8}, "structure": {"method": "A learned potential's quench, last relaxed in r²SCAN+rVV10 by our DFT code.", "cubic_cell_side_angstrom": 10.152, "positions_angstrom": {"B": [[7.35, 6.74, 7.86], [0.25, 3.13, 3.71], [0.14, 5.31, 8.71], [2.38, 10.14, 5.49], [8.49, 0.54, 2.29], [6.07, 0.81, 3.9], [0.5, 2.98, 7.02], [3.11, 0.47, 9.77], [7.76, 8.83, 5.86], [6.56, 3.27, 4.47], [5.88, 3.19, 9.0], [6.69, 9.13, 4.51], [4.79, 5.16, 4.48], [1.81, 4.91, 6.61], [5.72, 7.63, 9.12], [1.1, 7.08, 8.6], [2.59, 2.82, 4.78], [1.91, 2.13, 1.52], [3.89, 4.13, 0.34], [9.9, 4.96, 6.11], [0.23, 8.34, 2.86], [0.6, 6.89, 5.03], [3.17, 9.73, 6.95], [5.7, 7.1, 6.25], [7.83, 10.07, 8.11], [3.76, 5.9, 2.01], [4.74, 4.91, 7.06], [5.08, 8.21, 1.26], [0.53, 5.25, 1.48], [4.63, 7.6, 3.84]], "C": [[0.5, 4.48, 7.41], [0.56, 5.75, 2.96], [2.52, 8.51, 7.58], [0.55, 9.55, 3.81], [0.47, 8.2, 6.04], [5.09, 9.44, 5.44], [4.33, 6.17, 3.42], [2.11, 8.32, 8.9], [4.61, 1.14, 4.31], [8.72, 1.03, 7.45], [3.9, 10.01, 4.64], [1.07, 5.46, 5.33], [8.13, 9.98, 9.67], [4.81, 6.51, 9.85], [1.37, 7.79, 7.17], [8.66, 3.58, 1.65], [9.09, 8.05, 6.43], [1.86, 5.64, 9.35], [6.09, 8.59, 0.17], [9.31, 0.44, 10.09], [9.7, 6.92, 8.68], [1.91, 3.75, 3.62], [1.87, 2.54, 6.27], [0.7, 0.72, 3.3], [4.32, 0.84, 8.78], [0.28, 6.98, 3.53], [1.77, 5.38, 0.56], [6.21, 7.8, 7.62], [9.53, 1.92, 7.19], [7.11, 1.93, 3.94], [7.17, 3.44, 9.84], [5.0, 9.01, 2.55], [3.19, 4.93, 7.32], [9.49, 4.48, 0.9], [0.68, 1.12, 1.92], [1.71, 1.43, 5.33], [5.53, 8.08, 5.03], [7.54, 3.01, 0.93], [1.05, 9.25, 5.13], [3.1, 5.22, 8.64], [8.53, 4.73, 5.61], [8.28, 1.79, 3.23], [5.51, 9.9, 6.74], [7.28, 9.85, 1.91], [2.18, 3.52, 2.22], [7.53, 4.22, 5.08], [9.23, 4.76, 9.72], [7.15, 9.46, 0.51], [2.87, 4.68, 1.41], [4.37, 6.88, 0.94], [0.86, 1.78, 4.27], [5.22, 5.68, 5.87], [7.0, 5.32, 8.44], [3.86, 9.04, 3.43], [5.59, 4.63, 8.36], [3.94, 2.62, 0.07], [5.02, 3.57, 4.4], [2.92, 1.74, 0.48], [4.83, 2.07, 9.21], [7.86, 4.56, 9.24], [8.81, 7.29, 7.59], [9.67, 0.62, 1.3], [6.26, 9.66, 2.91], [6.8, 9.23, 7.18], [1.09, 4.85, 3.99], [4.47, 0.21, 7.54], [2.28, 9.31, 9.98], [4.13, 2.48, 4.51], [4.46, 5.14, 9.41], [9.11, 2.98, 2.85]], "H": [[1.31, 9.53, 0.27], [2.89, 8.87, 2.96], [2.66, 2.4, 7.02], [0.2, 8.45, 1.68], [9.18, 7.05, 9.64], [10.01, 0.77, 9.33], [6.93, 2.24, 1.4], [2.75, 8.74, 0.66]]}}, "density": {"method": "It's an input.", "g_per_cm3": 1.86}, "pressure": {"method": "The static pressure at that density, in r²SCAN+rVV10 by our DFT code.", "known_error": "It was within 1.5 GPa of VASP's in 19 films. It depends on the quench, and isn't a prediction of a deposited film's stress.", "gpa": -2.5}, "thermal_conductivity": {"method": "Calculated by the harmonic theory of Allen and Feldman, in r²SCAN+rVV10 without spin, by our plane-wave PAW DFT code. That relaxed the cell's atoms again at its volume, to 0.003 eV/Å, and found its force constants by perturbation theory, at 500 eV and the k-point (¼, ¼, ¼). They were interpolated to 4×4×4 wavevectors. The long-ranged forces of the Born charges are left out in this cell, where the filled and empty levels at that k-point, which may be a defect's, lie within 0.5 eV, and the levels there are smeared by 0.05 eV. A mode's diffusivity sums its couplings to the others by the heat flux, and we gave that sum's delta function a Gaussian's standard deviation of 2.3 meV, which is four spacings of the lower half of the modes. The modes have Bose–Einstein statistics, and the structure is frozen at every temperature. Anharmonicity, the long free paths of sound waves, any electrons' heat and a film's interfaces are left out.", "known_error": "It failed its check, and can read far too low. For 17 films of silicon nitride, silicon and carbon at room temperature, it gave a median 0.7 of the measured value, and 0.4 to 1.0 for eight in ten. It told them apart no better than one constant does. Hydrogenated silicon came out at a third of the measured value, and a bulk diamond-like carbon at under a tenth. Three carbon films read 0.8 to 1.5 at room temperature, and 0.4 to 0.9 at 100 K.", "at_300_k_w_per_m_k": 1.4, "along_x_y_and_z_at_300_k_w_per_m_k": [1.33, 1.47, 1.38], "by_temperature_w_per_m_k": {"100 K": 0.407, "150 K": 0.7, "200 K": 0.973, "250 K": 1.21, "300 K": 1.4, "400 K": 1.67, "500 K": 1.84, "600 K": 1.95}}, "notes_on_the_results": {"remarks": ["2 of the 6 melts ended with crystallites or stacked layers, and are left out."]}, "run_times": ["r²SCAN+rVV10 relaxation, perturbation theory and Allen–Feldman sums in our DFT code (108 atoms): 474 s on 16 vCPUs (AMD EPYC)."]}